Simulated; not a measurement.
{"formula": "C6H4BrHgNO2", "space_group": "C2/c", "property": "electric field gradients and quadrupole couplings", "method": {"name": "r²SCAN+rVV10", "program": "dft", "known_error": "These runs use's own PAW data, which differ from the ground state's."}, "notes": ["The gradients are for atoms at rest. Vzz is the tensor's principal value of largest size. A coupling is the size of eQVzz/h, for the isotope's tabulated quadrupole moment Q (Stone, IAEA, INDC(NDS)-0833, 2021). A site's number counts its element's sites in the structure's order.", "Spin–orbit coupling is left out, which can move the gradients at and beside Hg. In our tests it moved some heavy elements' by next to nothing, and Bi's in Bi₂Se₃ by over half.", "We haven't compared a gradient at Hg with measurement, so the known error doesn't cover it.", "Our tests had no ²H, and no ¹⁴N in a molecule. Where water or a CH₃, NH₃ or NH₄ group turns, a measured coupling is an average, and can be far smaller.", "The remaining notes are on the crystal's structure and ground state.", "The gap in r²SCAN+rVV10 is typically 20 to 30% too narrow, by our tests."], "caution": "Some of these results are doubtful; see the notes after them.", "structure": {"cell": {"a": 14.211, "b": 7.088, "c": 14.969, "beta": 103.6}, "sites": [["N", "8f", 0.0866, 0.2293, 0.0769], ["H", "8f", 0.029, 0.1802, 0.6442], ["H", "8f", 0.0339, 0.3432, 0.183], ["H", "8f", 0.1307, 0.123, 0.9653], ["H", "8f", 0.1631, 0.3252, 0.5822], ["Hg", "8f", 0.2356, 0.177, 0.1681], ["C", "8f", 0.0185, 0.2166, 0.5722], ["C", "8f", 0.0164, 0.3057, 0.1106], ["C", "8f", 0.0704, 0.1852, 0.9875], ["C", "8f", 0.0747, 0.342, 0.4453], ["C", "8f", 0.0924, 0.2958, 0.5382], ["C", "8f", 0.1487, 0.4449, 0.4076], ["O", "8f", 0.1289, 0.4807, 0.322], ["O", "8f", 0.2244, 0.4992, 0.4628], ["Br", "8f", 0.1635, 0.0066, 0.7969]], "relaxed_in": "r²SCAN+rVV10", "starting_structure": "a measured one from the Crystallography Open Database"}, "values": {"sites": {"N": {"Vzz_1e21_V_per_m2": -4.94, "asymmetry": 0.17, "isotope": "14N", "quadrupole_coupling_size_MHz": 2.44, "highest_NQR_line_MHz": 1.93}, "H1": {"Vzz_1e21_V_per_m2": 2.69, "asymmetry": 0.06, "isotope": "2H", "quadrupole_coupling_size_MHz": 0.186, "highest_NQR_line_MHz": 0.142}, "H2": {"Vzz_1e21_V_per_m2": 2.55, "asymmetry": 0.07, "isotope": "2H", "quadrupole_coupling_size_MHz": 0.176, "highest_NQR_line_MHz": 0.135}, "H3": {"Vzz_1e21_V_per_m2": 2.59, "asymmetry": 0.07, "isotope": "2H", "quadrupole_coupling_size_MHz": 0.179, "highest_NQR_line_MHz": 0.138}, "H4": {"Vzz_1e21_V_per_m2": 2.66, "asymmetry": 0.02, "isotope": "2H", "quadrupole_coupling_size_MHz": 0.184, "highest_NQR_line_MHz": 0.139}, "Hg": {"Vzz_1e21_V_per_m2": -20.4, "asymmetry": 0.53, "Vzz_axis": "towards a neighbouring N", "isotope": "201Hg", "quadrupole_coupling_size_MHz": 191, "highest_NQR_line_MHz": 99.8}, "C1": {"Vzz_1e21_V_per_m2": 3.33, "asymmetry": 0.07}, "C2": {"Vzz_1e21_V_per_m2": 3.63, "asymmetry": 0.76}, "C3": {"Vzz_1e21_V_per_m2": 3.58, "asymmetry": 0.85}, "C4": {"Vzz_1e21_V_per_m2": 2.66, "asymmetry": 0.41}, "C5": {"Vzz_1e21_V_per_m2": 4.59, "asymmetry": 0.08}, "C6": {"Vzz_1e21_V_per_m2": 3.89, "asymmetry": 0.15}, "O1": {"Vzz_1e21_V_per_m2": 8.94, "asymmetry": 0.91, "isotope": "17O", "quadrupole_coupling_size_MHz": 5.53, "highest_NQR_line_MHz": 1.48}, "O2": {"Vzz_1e21_V_per_m2": -11.0, "asymmetry": 0.56, "isotope": "17O", "quadrupole_coupling_size_MHz": 6.78, "highest_NQR_line_MHz": 1.93}, "Br": {"Vzz_1e21_V_per_m2": -26.9, "asymmetry": 0.65, "isotope": "79Br", "quadrupole_coupling_size_MHz": 201, "highest_NQR_line_MHz": 107}}}, "ground_state": {"method": "r²SCAN+rVV10", "program": "dft", "energy_above_hull_meV_per_atom": 246, "magnetic_order": "none"}, "notes_on_the_results": {"notes": ["Where the asymmetry is near 1, Vzz's sign and axis say little."]}, "run_times": {"this_property": ["r²SCAN+rVV10 single point with electric field gradients (60 atoms, 64 k-points): 1.9 min on 4 vCPUs (Intel Xeon)."]}}